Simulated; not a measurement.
{"formula": "OsGe2", "space_group": "C2/m", "property": "a structure, formation energy and energy above competing phases from up to four learned potentials", "method": {"name": "a look by learned potentials, starting from the crystal as relaxed in r²SCAN", "program": "UPET 0.3.1; MACE 0.3.16; ASE 3.30", "run_in": "the learned potential PET-MAD", "as_run": ["Learned potentials relaxed the crystal again, with its symmetry kept, so the structure and all values here come from their relaxations and not from DFT's. They give no moments and no gap. This is PET-MAD's structure."], "in_general": "Up to four learned potentials, and not DFT, relax the crystal, its elements and its likeliest competing phases: PET-MAD 1.6 and PET-OMATPES, which learned r²SCAN, and PET-OMat and MACE-MPA-0, which learned PBE. The first that suits it gives the values. None has dispersion or tells magnetic orders apart. For nine in ten dense, nonmagnetic crystals, volume was within 1% of r²SCAN's, and energy above competing phases within 25 meV per atom. ASE relaxes each structure, and our own scripts compare their energies. A gas is taken as a solid, with a fixed correction to r²SCAN's gas in the potentials that learned that functional."}, "notes": ["potential | learned from | space group | volume (Å³ per atom) | formation energy (eV per atom) | height above the lowest mixture (meV per atom)", "Fixed settings of the potentials' relaxations of a crystal and its competing phases, unless a run says otherwise: BFGS moves the atoms and the cell together, in steps of up to 0.15 Å, until the forces are under 0.003 eV/Å or ten energies in a row lie within 0.04 meV per atom. It stops after 300 steps, or fewer in a cell of over 20 atoms, and has then settled only if its energy moved by under 2 meV per atom in the last fifth of those steps."], "structure": {"cell": {"a": 8.995, "b": 3.112, "c": 7.711, "beta": 119.2}, "sites": [["Os", "4i", 0.1545, 0, 0.2012], ["Ge", "4i", 0.144, 0, 0.5321], ["Ge", "4i", 0.3987, 0, 0.1085]], "relaxed_in": "r²SCAN", "starting_structure": "a calculated one from the Materials Project"}, "values": {"volume_in_a_learned_potential_at_its_own_relaxed_structure_in_Å³_per_atom": 15.74, "formation_energy_in_a_learned_potential_at_its_own_relaxed_structures_in_eV_per_atom": -0.04, "energy_above_competing_phases_in_a_learned_potential_at_its_own_relaxed_structures_in_meV_per_atom": 6}, "notes_on_the_results": {"notes": ["Learned potentials relaxed the crystal again, with its symmetry kept, so the structure and all values here come from their relaxations and not from DFT's. They give no moments and no gap. This is PET-MAD's structure.", "Relaxed OsGe₂: space group C2/m, 6 atoms in the primitive cell, 15.74 Å³ per atom, 11.80 g/cm³", "{\"group\": \"C2/m\", \"cell\": {\"a\": 8.955, \"b\": 3.125, \"c\": 7.709, \"beta\": 118.85}, \"sites\": [[\"Os\", \"4i\", 0.1551, 0, 0.2], [\"Ge\", \"4i\", 0.1458, 0, 0.5367], [\"Ge\", \"4i\", 0.4, 0, 0.1099]]}", "Neighbours: Os has 8 Ge at 2.50 to 2.69 Å and 3 Os (1 at 2.99 and 2 at 3.12 Å). Ge1 has 3 Ge (1 at 2.39 and 2 at 2.70 Å) and 3 Os (2 at 2.50 and 1 at 2.64 Å). Ge2 has 5 Os (2 at 2.57, 1 at 2.60 and 2 at 2.69 Å) and 3 Ge (2 at 2.85 and 1 at 3.00 Å).", "PET-MAD | r²SCAN | C2/m | 15.74 | −0.040 | 6", "PET-OMATPES | r²SCAN | C2/m | 15.70 | −0.069 | −11", "PET-OMat | PBE | C2/m | 16.01 | −0.083 | −30", "MACE-MPA-0 | PBE | C2/m | 15.94 | −0.092 | −11", "Each potential's energies are on its own scale. It relaxed the elements too, and the listed phases that were likeliest to compete: 3 compounds of other formulas. In PET-MAD the energy above these competing phases is 6 meV per atom, which is the height above the mixture.", "In PET-MAD and PET-OMATPES, the lowest mixture is 83% Os₂Ge₃ (from the Materials Project, space group Pbcn) and 17% elemental Ge (space group Fd-3m), by atoms. In PET-OMat and MACE-MPA-0, it is 67% Os₃Ge₇ (structure by analogy, space group Im-3m) and 33% Os₂Ge₃ (from the Materials Project, space group Pbcn), by atoms.", "Relaxing the crystal took 8 steps in PET-MAD, 10 steps in PET-OMATPES (from PET-MAD's result), 16 steps in PET-OMat and 15 steps in MACE-MPA-0."]}, "run_times": {"this_calculation": ["The learned potentials MACE-MPA-0, PET-MAD, PET-OMat and PET-OMATPES, relaxation in each, 8 runs: from 17 s (6 atoms) to 40 s (40 atoms) on 4 vCPUs (AMD EPYC), summing to 3.8 min."]}}